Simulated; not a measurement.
{"formula": "Y5Bi2Sb2", "space_group": "Cmce", "property": "electric field gradients and quadrupole couplings", "method": {"name": "r²SCAN+rVV10", "program": "dft", "known_error": "In our tests on 74 crystals, none a known magnet or with a U, 83 quadrupole couplings lay typically 10% from the measured ones, but small ones can be far off, and in four salts with nearly degenerate d orbitals Fe's Mössbauer splittings were mostly 1.6 to 3 times too large."}, "notes": ["The gradients are for atoms at rest. Vzz is the tensor's principal value of largest size. A coupling is the size of eQVzz/h, for the isotope's tabulated quadrupole moment Q (Stone, IAEA, INDC(NDS)-0833, 2021, and for Bi arXiv:2503.19488). A site's number counts its element's sites in the structure's order. The gradients are calculated with harder PAW data than usual, which can change the gradients at elements other than Bi by about a tenth.", "Spin–orbit coupling is left out, which can move the gradients at and beside Bi and Sb. In our tests it moved some heavy elements' by next to nothing, and Bi's in Bi₂Se₃ by over half.", "The gradients are those of the magnetic state, whose order, uneven filling of the orbitals or slight distortion can give a site a gradient or an asymmetry that the structure's symmetry forbids. Where it makes a site's atoms differ, the largest is given. An NQR line leaves out the hyperfine field of that order, which would split it."], "caution": "Some of these results are doubtful; see the notes after them.", "structure": {"cell": {"a": 15.389, "b": 8.211, "c": 8.211}, "sites": [["Y", "4a", 0, 0, 0], ["Y", "16g", 0.1335, 0.1584, 0.34], ["Bi", "8d", 0.2019, 0, 0], ["Sb", "8f", 0, 0.1444, 0.6429]], "relaxed_in": "r²SCAN+rVV10", "starting_structure": "a calculated one from the Alexandria database"}, "values": {"sites": {"Y1": {"Vzz_1e21_V_per_m2": -1.24, "asymmetry": 0.59}, "Y2": {"Vzz_1e21_V_per_m2": -3.36, "asymmetry": 0.58}, "Bi": {"Vzz_1e21_V_per_m2": -13.9, "asymmetry": 0.8, "Vzz_axis": "along a (towards a neighbouring Y)", "isotope": "209Bi", "quadrupole_coupling_size_MHz": 142, "highest_NQR_line_MHz": 22.3}, "Sb": {"Vzz_1e21_V_per_m2": 3.53, "asymmetry": 0.42, "isotope": "121Sb", "quadrupole_coupling_size_MHz": 46.4, "highest_NQR_line_MHz": 13.5}}}, "ground_state": {"method": "r²SCAN+rVV10", "program": "dft", "energy_above_hull_meV_per_atom": 45, "magnetic_order": "ferromagnetic"}, "notes_on_the_results": {"notes": ["By Löwdin's projections, Bi's p orbital along the axis of Vzz holds 1.32 electrons, and the two across it 1.30 each on average. These counts move charge from anions to cations, so they compare only between sites with like neighbours, and to about 0.03 electron. In our tests an imbalance of under 0.2 electron followed the gradient poorly.", "At Y1, Y2 and Sb, a coarser mesh of k-points may change the gradient by up to a quarter, or by 0.04 × 10²¹ V/m² where it is small.", "Where the asymmetry is near 1, Vzz's sign and axis say little.", "The remaining notes are on the crystal's structure and ground state.", "DFT often gives a metal weak moments that the real one lacks, so this one's may not be real."]}, "run_times": {"this_property": ["r²SCAN+rVV10 single point with electric field gradients, 2 runs (18 atoms, spin-polarised, 800 eV cutoff): 3.3 min (200 k-points) and 21 min (448 k-points) on 16 vCPUs.", "r²SCAN+rVV10 single point (18 atoms, 192 k-points, spin-polarised): 93 s on 16 vCPUs (AMD EPYC).", "Together these used 6.9 vCPU-hours."]}}